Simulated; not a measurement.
{"formula": "K2BaPuO4", "space_group": "P2/m", "property": "refractive index and optical absorption", "method": {"name": "r²SCAN by independent particles, moved to HSE06's gap, without excitons, local fields, phonons or spin–orbit coupling", "program": "dft", "known_error": "We have no test on magnets, and in our tests on 54 other crystals with direct gaps over 1.2 eV, it missed the refractive index measured below the gap by 3% on average."}, "notes": ["Spin–orbit coupling, which is left out, splits a partly filled f shell, and may change the gap and this spectrum markedly.", "The onsets share the error of HSE06's gap. We have no test on such magnets, and in our tests on four magnetic dioxides of actinides HSE06 missed the measured gap by 0.3 eV on average.", "The remaining notes are on the crystal's structure and ground state.", "A partly filled 5f shell has several states in r²SCAN, and a calculation can end in one that is up to 0.1 eV per atom above the lowest, with another gap and another ranking of the magnetic orders.", "r²SCAN puts the filled 5f levels of plutonium too high and the empty ones too low, so the real gap may be much wider than r²SCAN's, as it was by 1.5 to 2 eV in our tests of three dioxides.", "With spin–orbit coupling a gap in r²SCAN is usually too narrow, so it needn't be nearer the real one than the gap without.", "r²SCAN can choose the wrong magnetic order, or give one to a crystal that really has none."], "caution": "Some of these results are doubtful; see the notes after them.", "structure": {"cell": {"a": 6.598, "b": 3.665, "c": 6.596, "beta": 110.9}, "sites": [["K", "1a", 0, 0, 0], ["K", "1e", 0.5, 0.5, 0], ["Ba", "1f", 0, 0.5, 0.5], ["Pu", "1g", 0.5, 0, 0.5], ["O", "2m", 0.2924, 0, 0.6889], ["O", "2n", 0.2937, 0.5, 0.3043]], "relaxed_in": "r²SCAN", "starting_structure": "a calculated one from the Alexandria database"}, "values": {"refractive_index_at_long_wavelengths": 1.84, "electronic_permittivity": 3.38, "refractive_index_at_589_nm": 1.87, "refractive_index_at_589_nm_by_polarisation": {"at 40° from c": 1.78, "along b": 1.88, "at 19° from a": 1.95}, "birefringence_at_long_wavelengths": 0.153, "birefringence_at_589_nm": 0.172, "abbe_number": 31, "onset_of_direct_absorption_at_1_per_μm_eV": 3.38, "onset_above_band_gap_eV": 0.28, "onset_of_direct_absorption_at_10_per_μm_eV": 5.0, "direct_absorption_at_589_nm_per_μm": 0, "efficiency_of_an_ideal_solar_cell_0.5_μm_thick_by_direct_absorption_percent": 1.5}, "ground_state": {"method": "r²SCAN", "program": "dft", "energy_above_hull_meV_per_atom": 30, "magnetic_order": "antiferromagnetic"}, "notes_on_the_results": {"notes": ["Every transition is moved up by 1.93 eV, which makes the least direct gap 3.28 eV, as in HSE06. The band gap in HSE06 is 3.10 eV, and without phonons nothing is absorbed between the two.", "The transition across r²SCAN's least direct gap is forbidden or nearly so: its Kane energy 2|p|²/m is under 0.01 eV. No transition at that point up to 3.0 eV higher has a mean Kane energy of 1 eV.", "Some polarisation reaches 1 per μm at 3.35 eV, and at 3.80 eV all of them do, a spread of 0.46 eV. The first polarisation lies at 17° from a and the last at 41° from c, 87° apart. In between, the strongest absorption falls back to 1.0 per μm, at 3.67 eV.", "Up to 10 eV, the mean ε₂, smoothed by 0.1 eV, has peaks of 0.21 at 3.5 eV, 1.6 at 5.7 eV, 4.2 at 7.2 eV and 2.7 at 8.1 eV.", "Sunlight (AM1.5G) offers 1.4 mA/cm² above the band gap of 3.10 eV, of which a film 500 nm thick on a mirror, with no reflection at its front, absorbs 0.6 by direct transitions. With only the radiative loss of a perfect absorber with that gap, a film's efficiency would be 1.5%. That is as uncertain as the absorption near the edge.", "The shift exceeds the gap that it corrects, so the strength of the absorption near the edge is uncertain. Where that absorption is strong, the index is uncertain too, even at long wavelengths. In a magnet one shift for all transitions is crude, and those within an ion's own shell, which colour many such crystals, are missing. With Pu, spin–orbit coupling could lower the edge by anything from almost nothing to about 1.2 eV, and no value from this spectrum is corrected for that. If p, d or f levels of Pu form a band edge, spin–orbit coupling mixes them, which can brighten a weak or forbidden transition, though not one that parity forbids, and can shrink the spread between polarisations. r²SCAN misplaces the f levels of Pu, so the transitions from or to them are unreliable.", "The remaining notes are on the crystal's structure and ground state.", "The ground state's moments on plutonium are the spins alone, without the orbital moments that spin–orbit coupling brings. The real moments on plutonium, and their order, may be quite different, or they may vanish."]}, "run_times": {"this_property": ["HSE06 single point with band energies, 2 runs (16 atoms, 3×3×3 k-mesh, bands at 5 k-points, spin-polarised): 5.8 to 6.7 min each on 16 vCPUs (Intel Xeon).", "PBEsol+U single point, 2 runs (16 atoms, 2×2×2 k-mesh, spin-polarised): 15 to 21 s each on 4 vCPUs (Intel Xeon).", "PBEsol+U search for the lowest filling of the orbitals (16 atoms, 2×2×2 k-mesh, spin-polarised, light settings): 78 s on 4 vCPUs (Intel Xeon).", "r²SCAN single point with independent-particle optics, 2 runs (16 atoms, 5×5×5 k-mesh, spin-polarised): 36 s (1 k-point for the optics, 57 empty bands) and 17 min (93 empty bands, k·p interpolation between the k-points) on 16 vCPUs (Intel Xeon).", "Together these used 8.0 vCPU-hours."]}}